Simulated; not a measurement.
{"formula": "ZnCr2O4", "space_group": "Fd-3m", "property": "relaxed structure and ground state", "method": {"name": "r²SCAN0", "program": "dft", "in_general": "The crystal is relaxed with density functional theory in a plane-wave PAW code, using r²SCAN0, a hybrid of r²SCAN with a quarter of exact exchange, with spin. DFT starts from a learned potential's guess (PET-MAD or PET-OMat) where that lies near the starting structure, and from the starting structure too where the guess goes far. A few collinear magnetic orders are tried wherever a moment survives, and the relaxation keeps the starting symmetry unless such an order lowers it. All this is at 0 K, for perfectly ordered crystals, without zero-point energy, spin–orbit coupling, a Hubbard U or long-range dispersion forces. Here r²SCAN relaxes each crystal first and searches its magnetic orders. r²SCAN0 then relaxes it again on a coarser k-mesh, and its energy is corrected to the usual mesh by the change that r²SCAN shows between the two. In HSE06, where we tested it, that leaves an error of about 2 meV per atom in an insulator, and up to 20 in a metal. Where both functionals give a crystal no moments and a gap of over 0.15 eV, and r²SCAN shows that the coarser mesh displaces its structure, that is corrected in the same way."}, "structure": {"origin_choice": 2, "cell": {"a": 8.286}, "sites": [["Zn", "8a", 0.125, 0.125, 0.125], ["Cr", "16d", 0.5, 0.5, 0.5], ["O", "32e", 0.2615, 0.2615, 0.2615]], "relaxed_in": "r²SCAN0", "starting_structure": "a measured one from the Crystallography Open Database", "before_relaxation": {"space_group": "Fd-3m", "origin_choice": 2, "cell": {"a": 8.329}, "sites": [["Zn", "8a", 0.125, 0.125, 0.125], ["Cr", "16d", 0.5, 0.5, 0.5], ["O", "32e", 0.2666, 0.2666, 0.2666]]}}, "values": {"volume_Å3_per_atom": 10.16, "density_g_per_cm3": 5.45, "formation_energy_eV_per_atom": -2.44, "band_gap_eV": 6.14, "least_direct_gap_eV": 6.14, "magnetic_order": "antiferromagnetic", "net_spin_moment_μB_per_formula_unit": 0.0, "largest_atomic_spin_moment_μB": 2.47}, "measured": ["Measured at 298 K: a = 8.329 Å (Levy, American Mineralogist, 2005; COD 9003703). The relaxed volume is 1.5% smaller. In the measured cell, the relaxed fractional coordinates put every atom within 0.08 Å of its measured place."], "notes_on_the_results": {"notes": ["Relaxed ZnCr₂O₄: space group Fd-3m, 14 atoms in the primitive cell, 10.16 Å³ per atom, 5.45 g/cm³", "Neighbours: Zn has 4 O at 1.96 Å [ZnO₄ tetrahedron]. Cr has 6 O at 1.98 Å [CrO₆ octahedron, angles 84 to 96°]. O has 1 Zn at 1.96 Å and 3 Cr at 1.98 Å. The shortest Cr–Cr distance is 2.93 Å, Zn–Cr 3.44 Å and Zn–Zn 3.59 Å.", "Formation energy: −2.440 eV per atom, from hcp Zn (space group P6_3/mmc), antiferromagnetic bcc Cr (space group Im-3m) and O₂ molecules.", "Magnetism: antiferromagnetic, with no net moment. Spins are opposed in 2/3 of the Cr–Cr pairs at 2.93 Å. The spins form (210) layers 0.9 Å apart, two up and two down. The moments within atomic spheres, whose radii are about 0.4 of each atom's shortest bond and so grow with it, are Cr ±2.47 μB. r²SCAN searched the magnetic orders from six collinear starts, and its best with opposed spins was then relaxed in r²SCAN0, as were parallel spins. In r²SCAN0 it lies 20 meV per Cr below them. In r²SCAN itself, the best order with opposed spins lies 38 meV per Cr below parallel spins.", "This order strains the crystal by up to 0.2%, which is averaged out in the structure above.", "r²SCAN had relaxed the crystal to 10.27 Å³ per atom.", "Band gap (r²SCAN0): 6.14 eV, direct. That is in the zone of the magnetic cell, which is twice as large as the crystal's primitive cell and folds its bands. On this structure r²SCAN's gap is 2.65 eV, and direct."]}, "run_times": {"this_calculation": ["r²SCAN single point, 11 runs: from 2 s (14 atoms, 4×4×4 k-mesh, light settings) to 50 s (28 atoms, 32 k-points, spin-polarised) on 4 vCPUs (Intel Xeon), summing to 3.1 min.", "r²SCAN single point, 2 runs (28 atoms, 150 k-points, spin-polarised): 36 to 91 s each on 16 vCPUs (Intel Xeon).", "r²SCAN relaxation (14 atoms, 4×4×4 k-mesh, spin-polarised, 5 steps): 27 s on 4 vCPUs (Intel Xeon).", "r²SCAN relaxation, 2 runs (28 atoms, 36 k-points, spin-polarised, 5 steps): 2.2 to 2.4 min each on 16 vCPUs (Intel Xeon).", "r²SCAN0 single point, 5 runs (spin-polarised): from 42 s (14 atoms, 4×4×4 k-mesh) to 8.2 min (28 atoms, 32 k-points) on 16 vCPUs (Intel Xeon), summing to 19 min.", "PBEsol+U single point, 2 runs (spin-polarised): 8 s (14 atoms, 16 k-points) and 29 s (28 atoms, 8 k-points) on 4 vCPUs (Intel Xeon).", "r²SCAN0 relaxation, 2 runs (spin-polarised, 4 steps): 4.1 min (14 atoms, 4×4×4 k-mesh) and 15 min (28 atoms, 32 k-points) on 16 vCPUs (Intel Xeon).", "r²SCAN single point with band energies, 3 runs (28 atoms, 150 k-points, spin-polarised): from 53 s (bands at 65 k-points) to 2.0 min (bands at 19 k-points) on 16 vCPUs, summing to 4.2 min.", "Together these used 13 vCPU-hours."]}}